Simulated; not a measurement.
{"formula": "Dy2O3", "space_group": "Ia-3", "property": "relaxed structure and ground state", "method": {"name": "vdW-DF3-opt2", "program": "VASP 6.6.1", "in_general": "The crystal is relaxed with density functional theory in VASP, a plane-wave PAW code, using vdW-DF3-opt2, a nonlocal van der Waals functional, with spin. DFT starts from a learned potential's guess (PET-MAD or PET-OMat) where that lies near the starting structure, and from the starting structure too where the guess goes far. A few collinear magnetic orders are tried wherever a moment survives, and the relaxation keeps the starting symmetry unless such an order lowers it. All this is at 0 K, for perfectly ordered crystals, without zero-point energy, spin–orbit coupling or a Hubbard U. VASP gives the energies, forces and stresses, and our own optimiser moves the atoms and the cell, with the stress corrected for the finite cutoff.", "caveats": ["Holding 4f in the core can leave false steps in formation energy against La and Lu, which keep it in the valence. We haven't measured them in vdW-DF3-opt2. A frozen 4f shell overstates the lanthanides' contraction. In our r²SCAN tests against measured cells, insulators' volumes were typically 2% too large with Pr or Nd and 1 to 2% too small with Dy to Tm, against 0.5% too large with Y, La or Lu.", "Our PAW files hold the 4f electrons of Dy in the core, as those of a trivalent ion, so its 4f moments and levels are left out unless a method treats that shell by name."]}, "notes": ["Dy is calculated as trivalent, with its 4f electrons held in the core, so their moment and levels are left out.", "Holding 4f in the core can leave false steps in formation energy against La and Lu, which keep it in the valence. We haven't measured them in vdW-DF3-opt2. A frozen 4f shell overstates the lanthanides' contraction. In our r²SCAN tests against measured cells, insulators' volumes were typically 2% too large with Pr or Nd and 1 to 2% too small with Dy to Tm, against 0.5% too large with Y, La or Lu."], "values": {"volume_Å3_per_atom": 14.88, "density_g_per_cm3": 8.32, "formation_energy_eV_per_atom": -3.796, "band_gap_eV": 3.87, "least_direct_gap_eV": 3.9, "magnetic_order_without_4f_moments": "none"}, "structure": {"cell": {"a": 10.598}, "sites": [["Dy", "8a", 0, 0, 0], ["Dy", "24d", 0.2825, 0, 0.25], ["O", "48e", 0.0985, 0.1412, 0.6295]], "relaxed_in": "vdW-DF3-opt2", "starting_structure": "a calculated one from the Materials Project", "before_relaxation": {"space_group": "Ia-3", "cell": {"a": 10.665}, "sites": [["Dy", "8a", 0, 0, 0], ["Dy", "24d", 0.2821, 0, 0.25], ["O", "48e", 0.0989, 0.1411, 0.6293]]}}, "notes_on_the_results": {"notes": ["Relaxed Dy₂O₃: space group Ia-3, 40 atoms in the primitive cell, 14.88 Å³ per atom, 8.32 g/cm³", "Neighbours: Dy1 has 6 O at 2.28 Å [DyO₆ octahedron, angles 80 to 100°]. Dy2 has 6 O (2 at 2.25, 2 at 2.26 and 2 at 2.34 Å). O has 4 Dy at 2.25 to 2.34 Å. The shortest Dy–Dy distance is 3.51 Å.", "Formation energy: −3.796 eV per atom, from hcp Dy (space group P6_3/mmc) and O₂ molecules.", "Magnetism: no moments survive from a start with parallel spins. Dy's 4f moment is left out, since its 4f electrons are held in the core.", "Band gap (vdW-DF3-opt2): 3.87 eV, indirect, from a point near k = (0.5, 0, 0) to Γ. At their nearest, the two edges' k-points lie 0.30 Å⁻¹ apart. The least direct gap is 3.90 eV, at Γ. Here k is in the reciprocal axes of the conventional cell."]}, "run_times": {"this_calculation": ["The learned potential PET-OMat, first guess at the structure, which DFT may not use (40 atoms): 10 s on 4 vCPUs (Intel Xeon).", "VASP, vdW-DF3-opt2 single point, 2 runs (40 atoms): 2.2 min (2×2×2 k-mesh, spin-polarised, light settings) and 4.1 min (32 k-points) on 32 vCPUs (Intel Xeon).", "The learned potential PET-OMat, finite-difference Hessian to precondition DFT's relaxation (40 atoms): 9 s on 4 vCPUs (Intel Xeon).", "VASP, vdW-DF3-opt2 relaxation (40 atoms, 2×2×2 k-mesh, 3 steps): 5.4 min on 32 vCPUs (Intel Xeon).", "VASP, vdW-DF3-opt2 single point with band energies (40 atoms, 3×3×3 k-mesh, bands at 38 k-points): 8.6 min on 32 vCPUs (Intel Xeon).", "Together these used 11 vCPU-hours."]}}